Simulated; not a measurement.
{"material": "amorphous Ti₅₇Nb₄₃ oxide", "family": "optical oxide films and glasses", "design": {"base": "Ti", "second": "Nb", "second_percent": 43, "third": null, "third_percent": 0, "fourth": null, "fourth_percent": 0}, "nominal_atomic_percent": {"Nb": 13.37, "O": 68.9, "Ti": 17.73}, "method": "One cell of this glass, which learned potentials quenched from the melt and DFT then relaxed. One cell's values scatter about the glass's. Springs kept the hot anions from pairing. So fast a quench leaves more disorder than a real glass has, and the composition may really crystallise or unmix. VASP then calculated the cells in r²SCAN+rVV10 at one k-point, without spin. A cell counts as relaxed if no force is over 0.15 eV/Å. A learned potential proposes how the ions follow a strain or a field, and directions in which it slides are pinned. That can leave one cell's modulus a fifth too high. The moduli are Voigt's averages, an upper bound. Neighbours are counted within 1.32 times the cation's usual distance to its three nearest anions, and their means are over the cations. The mean bond length averages each kind of bond's median. The formation energy is from the elements' crystals and molecules, whose runs had their own cutoff and k-meshes, with no correction. The electrons' responses are plain r²SCAN's. The spectrum is of independent electrons on a finer mesh, with the empty bands raised by HSE06's shift. Tauc's line is fitted where α is 30,000 to 200,000 per cm, and no gap is given where it ends well below the cells' lowest transitions. The index is at 633 nm, from ε∞ in a finite field, with that spectrum's dispersion.", "check_against_measurements": {"summary": "Against measurements on dense films and bulk glasses of oxides and oxynitrides, this method's mean error, and its root-mean-square error in a change, were: density 1% low and 5% (45 cases); Young's modulus 18% low and 21% (29 cases); index 1% high and 3% (34 cases); dielectric constant κ 3% low and 37% (76 cases); Tauc gap 13% low and 23% (31 cases, and 1 with no value). Over amorphous materials of all sorts, they were 1% high and 2% for 50 bond lengths, and 1% high and 13% for 53 coordination numbers. No formation energy or thermal conductivity was compared.", "properties": {"density": {"bar": "met", "least_change_taken_as_resolved": "12%"}, "Young's modulus": {"bar": "missed, with an error in a change of 21% (23% among films), against a bar of 11% and 64% for predicting no change", "least_change_taken_as_resolved": "26%"}, "refractive index": {"bar": "missed, with an error in a change of 4.1% among films, against a bar of 3.5% and 19% for predicting no change", "least_change_taken_as_resolved": "7%"}, "dielectric constant κ": {"bar": "missed, with an error in a change of 37% (45% among films), against a bar of 15% and 90% for predicting no change", "least_change_taken_as_resolved": "57%"}, "Tauc gap": {"bar": "missed, with an error in a change of 23%, against a bar of 9% and 39% for predicting no change", "least_change_taken_as_resolved": "26%"}, "mean bond length": {"bar": "missed, with an error in a change of 2.7% among films, against a bar of 2% and 22% for predicting no change", "least_change_taken_as_resolved": "4%"}, "mean coordination number": {"bar": "missed, with an error in a change of 13% (15% among films), against a bar of 10% and 69% for predicting no change", "least_change_taken_as_resolved": "17%"}}}, "atoms_in_the_cell": {"Nb": 14, "O": 71, "Ti": 18}, "density_g_per_cm3": 4.107, "youngs_modulus_gpa": 86.025, "mean_coordination": 5.469, "mean_bond_length_angstrom": 1.94, "formation_energy_ev_per_atom": -3.071, "static_dielectric_constant": 25.05, "refractive_index": 2.284, "tauc_gap_ev": 4.151, "bulk_modulus_gpa": 75.515, "shear_modulus_gpa": 32.83, "electronic_dielectric_constant": 4.92, "hse06_gap_between_levels_at_gamma_ev": 4.088, "failures": [], "structure_from_the_learned_potential": {"cubic_cell_side_angstrom": 11.058, "positions_angstrom": {"Nb": [[7.43, 1.363, 0.859], [8.729, 6.967, 3.469], [5.573, 3.586, 7.147], [2.417, 8.015, 3.323], [4.791, 3.723, 10.785], [4.313, 10.218, 0.687], [1.564, 0.744, 10.04], [9.722, 1.897, 8.391], [7.222, 0.32, 6.319], [4.499, 3.14, 2.835], [0.464, 4.087, 6.775], [10.516, 9.655, 5.433], [0.527, 1.603, 1.864], [11.018, 9.305, 8.561]], "O": [[0.254, 3.175, 8.626], [4.996, 3.239, 8.906], [8.113, 1.513, 5.115], [4.041, 8.766, 10.46], [8.785, 2.884, 9.561], [3.267, 0.125, 5.799], [8.355, 5.807, 4.86], [3.965, 2.923, 6.36], [7.018, 9.699, 7.332], [7.11, 0.456, 2.434], [7.307, 4.402, 8.11], [1.168, 9.13, 4.591], [1.332, 2.289, 6.461], [2.672, 7.467, 6.343], [2.928, 0.29, 0.221], [9.941, 8.059, 4.29], [2.745, 3.853, 3.257], [6.967, 4.013, 5.793], [9.764, 2.813, 6.716], [9.978, 8.043, 0.548], [8.821, 3.545, 3.633], [4.322, 2.425, 1.04], [3.38, 9.438, 7.814], [1.892, 5.017, 5.714], [1.32, 6.43, 3.316], [4.651, 4.861, 1.373], [0.908, 9.906, 6.916], [6.483, 2.989, 2.666], [11.046, 3.746, 4.834], [9.782, 5.965, 2.231], [0.304, 5.42, 10.735], [3.618, 9.154, 4.55], [7.759, 6.971, 7.168], [6.117, 10.575, 4.807], [0.292, 3.645, 2.219], [3.72, 6.813, 8.902], [9.762, 8.84, 7.044], [4.68, 10.241, 2.498], [1.986, 1.148, 2.645], [1.753, 4.96, 8.16], [10.929, 0.436, 8.984], [4.022, 7.019, 3.258], [6.072, 1.578, 6.967], [0.1, 0.022, 0.68], [6.651, 2.941, 10.965], [4.433, 1.622, 3.885], [1.492, 9.826, 9.782], [8.384, 0.045, 11.022], [2.664, 1.299, 8.682], [8.576, 0.628, 7.679], [7.131, 5.748, 2.685], [0.945, 7.753, 8.709], [10.358, 1.335, 3.239], [2.428, 8.838, 1.772], [9.173, 9.94, 2.291], [1.049, 2.368, 10.96], [5.718, 0.123, 0.132], [10.093, 5.326, 7.022], [5.168, 4.671, 3.901], [4.734, 5.306, 6.908], [8.563, 10.063, 5.031], [8.675, 4.706, 0.551], [10.572, 0.441, 5.487], [9.361, 9.184, 9.459], [9.058, 2.287, 1.223], [8.744, 6.108, 9.702], [6.624, 8.038, 9.437], [7.317, 8.27, 3.19], [2.99, 4.201, 10.398], [5.55, 7.396, 0.911], [5.962, 5.351, 10.239]], "Ti": [[4.447, 10.863, 4.22], [7.698, 10.042, 3.433], [5.347, 6.252, 2.319], [7.007, 4.278, 3.893], [9.7, 9.903, 0.601], [7.732, 4.542, 9.977], [3.062, 5.924, 7.14], [9.809, 6.279, 0.155], [2.766, 8.425, 9.098], [7.948, 8.478, 8.187], [2.871, 1.6, 6.83], [1.265, 4.169, 9.896], [9.535, 3.899, 2.032], [9.806, 2.081, 4.814], [2.576, 9.33, 6.112], [5.305, 7.178, 10.163], [1.321, 4.685, 3.841], [8.272, 5.338, 6.742]]}}, "structure_relaxed_by_dft": {"cubic_cell_side_angstrom": 11.007, "positions_angstrom": {"Nb": [[7.258, 1.282, 0.846], [8.741, 7.044, 3.146], [5.605, 3.631, 7.095], [2.384, 7.981, 3.275], [4.757, 3.799, 10.763], [4.332, 9.904, 0.683], [1.717, 0.663, 9.976], [9.733, 1.85, 8.348], [7.171, 0.256, 6.397], [4.546, 3.188, 2.834], [0.466, 4.1, 6.703], [10.396, 9.563, 5.405], [0.706, 1.461, 1.836], [10.969, 9.25, 8.591]], "O": [[0.157, 3.243, 8.63], [4.953, 3.453, 8.848], [8.054, 1.367, 5.04], [4.017, 8.756, 10.121], [8.627, 2.731, 9.442], [3.098, 0.223, 5.599], [8.241, 5.922, 4.673], [3.999, 2.885, 6.31], [6.943, 9.682, 7.5], [6.941, 0.519, 2.485], [7.314, 4.466, 8.042], [1.132, 9.005, 4.548], [1.313, 2.309, 6.511], [2.592, 7.559, 6.67], [2.965, 0.147, 0.287], [9.874, 8.001, 4.205], [2.771, 3.809, 3.335], [6.99, 4.05, 5.711], [9.75, 2.749, 6.63], [9.358, 7.811, 1.147], [8.746, 3.501, 3.678], [4.282, 2.465, 1.056], [3.444, 9.641, 7.641], [1.867, 5.092, 5.665], [1.328, 6.402, 3.177], [4.554, 4.959, 1.38], [0.824, 9.878, 6.861], [6.489, 3.133, 2.54], [0.028, 3.732, 4.769], [9.78, 5.625, 2.314], [0.324, 5.488, 10.708], [3.578, 9.097, 4.547], [7.686, 7.0, 7.149], [6.018, 10.543, 4.897], [0.457, 3.608, 2.088], [3.818, 6.706, 8.814], [9.673, 8.804, 7.125], [4.695, 10.122, 2.509], [2.043, 0.928, 2.792], [1.778, 4.909, 8.124], [10.933, 0.423, 9.036], [4.008, 6.995, 3.36], [6.156, 1.643, 7.049], [0.107, 10.882, 0.774], [6.546, 2.891, 10.846], [4.549, 1.657, 3.857], [1.643, 9.758, 9.585], [8.279, 10.868, 0.061], [2.781, 1.35, 8.659], [8.719, 0.507, 7.547], [7.08, 5.876, 2.475], [0.929, 7.694, 8.691], [10.315, 1.66, 3.05], [2.503, 8.744, 1.679], [9.179, 10.108, 2.509], [1.121, 2.26, 10.925], [5.676, 10.974, 0.137], [10.019, 5.318, 6.898], [5.209, 4.749, 3.882], [4.729, 5.309, 6.719], [8.431, 9.887, 5.172], [8.771, 4.466, 0.514], [10.524, 0.37, 5.166], [9.428, 8.952, 9.645], [8.888, 2.133, 1.121], [8.675, 6.05, 9.763], [6.659, 7.975, 9.509], [7.257, 8.373, 3.073], [2.937, 4.198, 10.397], [5.233, 7.682, 0.933], [6.001, 5.386, 10.329]], "Ti": [[4.392, 10.852, 4.141], [7.59, 10.078, 3.521], [5.277, 6.382, 2.262], [7.023, 4.451, 3.805], [9.555, 9.802, 0.799], [7.687, 4.454, 9.916], [3.037, 5.845, 7.04], [9.692, 6.11, 0.28], [2.815, 8.34, 8.707], [7.953, 8.42, 8.243], [2.879, 1.61, 6.786], [1.231, 4.186, 9.872], [9.579, 3.596, 2.078], [9.685, 2.072, 4.789], [2.528, 9.406, 6.037], [5.234, 7.181, 10.088], [1.261, 4.625, 3.651], [8.215, 5.413, 6.559]]}}, "run_times": ["melt and quench on the learned potential PET-MAD-S 1.6 (with VASP's single points, to correct its pressure), 6 runs (96 to 103 atoms): 5,205 to 5,904 s each on 4 vCPUs (AMD EPYC).", "r²SCAN+rVV10 relaxation in VASP, 6 runs (96 to 103 atoms): 437 to 1,441 s each on 16 vCPUs (AMD EPYC, Intel Xeon).", "r²SCAN response to a field in VASP, 4 runs (96 to 103 atoms): 1,576 to 2,802 s each on 16 vCPUs (AMD EPYC, Intel Xeon).", "r²SCAN+rVV10 force constants in VASP, 4 runs (96 to 103 atoms): 619 to 1,651 s each on 16 vCPUs (AMD EPYC, Intel Xeon).", "r²SCAN+rVV10 elastic constants in VASP, 5 runs (103 atoms): 1,748 to 3,367 s each on 16 vCPUs (AMD EPYC).", "HSE06 levels in VASP, 4 runs (96 to 103 atoms): 172 to 397 s each on 16 vCPUs (AMD EPYC, Intel Xeon).", "r²SCAN optical spectrum in VASP, 4 runs (96 to 103 atoms): 699 to 1,243 s each on 16 vCPUs (AMD EPYC, Intel Xeon).", "r²SCAN+rVV10 elastic constants in VASP, with no result: 960 s on 16 vCPUs (AMD EPYC)."]}